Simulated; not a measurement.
{"formula": "Cu2InAlSe4", "space_group": "I-42m", "property": "lattice thermal conductivity", "of": {"temperature_K": 600}, "method": {"name": "the phonons' Boltzmann equation with three-phonon, four-phonon and isotope scattering, and wave-like tunnelling between branches, on forces from r²SCAN", "program": "The DFT code, phono3py 4.13 and FourPhonon 1.3, with our own scripts for the force constants", "known_error": "In our tests near 300 K, some in PBEsol, crystals that were too anharmonic for this method or had imaginary modes came out at 0.3 to 4 times the measured value."}, "notes": ["In and Al are ordered here on sites with like surroundings, over which a real sample may mix them at random. The conductivity is the ordered model's. Scattering by disorder is left out, so the disordered alloy's may be several times lower, above all where it mixes unlike masses.", "Wavevectors q are in the reciprocal axes of the conventional cell.", "The remaining notes are on the crystal's structure and ground state.", "r²SCAN puts Cu's and Ag's filled d levels too high, so such a compound's gap is typically 0.6 to 1.1 eV too narrow, and can close."], "caution": "Some of these results are doubtful; see the notes after them.", "values": {"conductivity_W_per_m_K": null}, "structure": {"cell": {"a": 5.694, "c": 11.354}, "sites": [["Cu", "4d", 0, 0.5, 0.25], ["In", "2a", 0, 0, 0], ["Al", "2b", 0, 0, 0.5], ["Se", "8i", 0.2341, 0.2341, 0.3673]], "relaxed_in": "r²SCAN", "starting_structure": "a calculated one from the Alexandria database"}, "ground_state": {"method": "r²SCAN", "program": "dft", "energy_above_hull_meV_per_atom": 5, "magnetic_order": "none"}, "notes_on_the_results": {"notes": ["The conductivity isn't settled, since in displacements as large as thermal motion's at 600 K the cubic forces are 30.1% of the harmonic ones, and we trust force constants of the lattice at rest only up to 30%. Its phonons' widths are on average 6.0% of their frequencies. The fitted force constants give no imaginary phonon.", "The solution itself came to 2.44 W/(m K), as a mean over directions. That and the figures below may be far off, and count as no values. In our tests, crystals that were too anharmonic mostly came out at 0.4 to 0.9 times their measured conductivities, but CuI at 4 times. The force constants were fitted to the forces in 140 randomly displaced supercells, with Born charges found by perturbation theory with r²SCAN.", "By direction, the solution came to 2.47 W/(m K) in the plane of a and b, and 2.36 along c.", "The heat capacity is 1.77 MJ/(m³ K). In displacements as large as classical thermal motion's, the cubic forces are 30% of the harmonic ones. The strongest bonds set that figure, which says little of a loosely held atom. Over all the modes, most of which carry little heat, the phonons' widths are on average 6.0% of their frequencies, and would be 3.7% without four-phonon scattering. Four-phonon collisions make 29% of the scattering of those that carry the heat.", "Half of the heat is carried by phonons below 25 cm⁻¹, and nine tenths below 59, in a spectrum that reaches 378 and whose widest gap runs from 222 to 328. Half is carried by free paths of over 90 nm, in modes that hold 0.29% of the heat capacity. Half is carried by phonons that are faster than 2.3 km/s, and half by those that live longer than 36 ps. These medians follow whichever modes still carry the heat, so more scattering can raise them.", "By frequency, 31% of the heat is carried below 20 cm⁻¹, and from there, in steps of 10 cm⁻¹, the shares are 28, 15, 10, 6, 2 and 3%, with 5% above 80. By branch, counted from the lowest at each wavevector, the first 6 carry 38, 31, 21, 1, 2 and 3%, and the other 18 together 5%.", "These are the 8 modes with the largest shares of the heat on this mesh of 1,210 wavevectors, each with its number of equivalent wavevectors, its frequency, speed and lifetime, and their joint share: branch 1 at q = (1/11, 0, 0), ×4, 13 cm⁻¹, 2.5 km/s, 180 ps, 6.2%; branch 2 at q = (1/11, 0, 0), ×4, 14 cm⁻¹, 2.6 km/s, 160 ps, 6.0%; branch 3 at q = (1/11, 0, 0), ×4, 22 cm⁻¹, 4.0 km/s, 58 ps, 5.4%; branch 1 at q = (1/11, 0, 1/5), ×8, 14 cm⁻¹, 1.8 km/s, 150 ps, 4.8%; branch 3 at q = (1/11, 0, 1/5), ×8, 35 cm⁻¹, 4.2 km/s, 20 ps, 3.7%; branch 2 at q = (0, 0, 1/5), ×2, 15 cm⁻¹, 2.5 km/s, 180 ps, 3.6%; branch 1 at q = (0, 0, 1/5), ×2, 15 cm⁻¹, 2.5 km/s, 180 ps, 3.6%; branch 2 at q = (1/11, 0, 1/5), ×8, 21 cm⁻¹, 2.5 km/s, 50 ps, 3.4%. The modes nearest Γ also stand for the longer waves that the mesh misses, so their shares, and those of the lowest frequencies, depend on the mesh. The four-phonon rates are sampled at random, so the lifetime and share of a mode that is scattered mostly that way can be far off.", "It would be 42% higher without four-phonon scattering, the same with one isotope of each element, and the same by relaxation times, which treat every collision as resisting the flow. Tunnelling between modes gives 6% of it, or 0.15 W/(m K), which is left out of the shares of the heat above. Our own correction for the longest sound waves, which phono3py's mesh samples poorly, gives 19% of the conductivity. In grains of 100 nm, whose walls scatter every phonon, it is 1.32 W/(m K), or 54% as much. Of the heat in those grains, tunnelling aside, half is carried below 37 cm⁻¹ and nine tenths below 78, and the lowest three branches carry 80%. With the bulk crystal's tunnelling, the conductivity within such a grain is 1.42 W/(m K) along a, 1.42 along b and 1.11 along c. Tunnelling isn't calculated again for the mean values without four-phonon scattering, with one isotope of each element and in grains, but is held at 0.15 W/(m K).", "By the fitted force constants, the lowest optical mode at Γ is 59 cm⁻¹, moving the atoms mostly perpendicular to c, with 36% of its kinetic energy on Se, 31% on Cu and 31% on In; and the lowest mode of the waves that double the cell, at q = (1/2, 1/2, 0), is 44 cm⁻¹, moving the atoms mostly perpendicular to c, with 54% of its kinetic energy on Cu and 46% on Se.", "At 600 K its phonons are strongly damped. Heat then also shifts their frequencies, which is left out, and can change the value by a third or more.", "A separate calculation of its harmonic spectrum, by frozen waves, found no imaginary mode at its own wavevectors."]}, "run_times": {"this_property": ["Drawing of randomly displaced supercells: 2 s on 4 vCPUs (AMD EPYC).", "r²SCAN single point, 144 runs: from 17 s (24 atoms, 32 k-points) to 79 s (40 atoms, 60 k-points) on 16 vCPUs (AMD EPYC), summing to 78 min.", "r²SCAN DFPT permittivity and Born charges with their ground state (8 atoms, 200 k-points, further k-points of its own for the field's response): 39 s on 16 vCPUs (AMD EPYC).", "phono3py and FourPhonon, phonon Boltzmann transport with three-phonon scattering and randomly sampled four-phonon processes, after a fit of force constants to given forces (8 atoms, 1,210 three-phonon q-points): 2.5 min on 16 vCPUs (AMD EPYC).", "Together these used 22 vCPU-hours."]}}